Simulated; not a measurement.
{"formula": "Li7PaO6", "space_group": "P1", "property": "spin–orbit splittings at the band edges", "method": {"name": "r²SCAN with spin–orbit coupling", "program": "dft", "known_error": "In our tests on 11 semiconductors with no atom heavier than tellurium, r²SCAN's split-off energies were typically 5% under the measured ones (in Carrier and Wei, arXiv:cond-mat/0403409), while its gaps are usually too narrow, and its spin splittings have had only one test against measurement (Sakano et al., arXiv:1205.3005)."}, "notes": ["The bands, and so the gap, were made self-consistent with spin–orbit coupling, with no atom moved.", "Coordinates of k are in the reciprocal axes of the conventional cell.", "The remaining notes are on the crystal's structure and ground state.", "Few compounds of Pa have been made, so a missing competing phase is likelier than usual.", "Where empty 5f levels set the gap, that in r²SCAN can be far narrower than a hybrid functional's, and we haven't tested it against measurement.", "With spin–orbit coupling a gap in r²SCAN is usually too narrow, so it needn't be nearer the real one than the gap without."], "values": {"r²SCAN_gap_without_the_coupling_eV": 3.91, "r²SCAN_gap_with_the_coupling_eV": 3.72, "valence_top_at": "near k = (0.04, 0.5, −0.04)", "conduction_bottom_at": "near k = (0.58, 0.33, 0.42)", "valence_spin_splitting_meV": 18, "valence_spin_splitting_coefficient_α_eV_Å": 0.14, "conduction_spin_splitting_meV": 10}, "structure": {"cell": {"a": 5.546, "b": 5.543, "c": 6.101, "alpha": 63.18, "beta": 64.95, "gamma": 61.46}, "sites": [["Li", "1a", 0, 0, 0], ["Li", "1a", 0.0185, 0.7404, 0.7814], ["Li", "1a", 0.1332, 0.467, 0.4865], ["Li", "1a", 0.3119, 0.3433, 0.0218], ["Li", "1a", 0.433, 0.0745, 0.7675], ["Li", "1a", 0.6393, 0.5787, 0.0085], ["Li", "1a", 0.8948, 0.1554, 0.3656], ["Pa", "1a", 0.5312, 0.8156, 0.4059], ["O", "1a", 0.1505, 0.0613, 0.6371], ["O", "1a", 0.2922, 0.9427, 0.1355], ["O", "1a", 0.3782, 0.4638, 0.6552], ["O", "1a", 0.6222, 0.2108, 0.1731], ["O", "1a", 0.761, 0.7716, 0.6452], ["O", "1a", 0.921, 0.5901, 0.1557]], "relaxed_in": "r²SCAN", "starting_structure": "a guess, made by putting other elements into another crystal's structure, and relaxing or resizing it with learned potentials"}, "ground_state": {"method": "r²SCAN", "program": "dft", "energy_above_hull_meV_per_atom": 0, "magnetic_order": "none"}, "notes_on_the_results": {"notes": ["Without the coupling, the valence edge at the zone-boundary point k = (0, 0.5, 0) has three levels within 680 meV. With it, the second pair of levels there lies 497 meV lower than the first, and the third 921 meV lower. The closest fit to one threefold level has a split-off energy of 483 meV. That doesn't count as a value, since levels so far apart may be unrelated, and fit by chance.", "Without the coupling, the conduction edge isn't a threefold level that lies clear of the other bands, so it gets no split-off energy.", "Spins at the valence edge: the band's two branches lie 18 meV apart. The edge lies 0.084 Å⁻¹ from the zone-boundary point k = (0, 0.5, 0), where time reversal makes them meet, and under 1 meV higher than the band there. Near that point they part by 2αk, with a linear coefficient α of 0.14 eV Å roughly along [2 3 −3] and next to nothing across it. The spins keep mostly to one axis, roughly along [0 0 1]. Their component along it makes up 98% of their squared length, with each direction of k weighted by its splitting squared. Rashba's pattern makes up 36% of the spins' squared length, with the same weights.", "Spins at the conduction edge: the band's two branches lie 10.0 meV apart. The edge is a valley away from the k-points at which time reversal makes them meet, so it has no linear coefficient."]}, "run_times": {"this_property": ["r²SCAN+SOC single point with band energies (14 atoms, 4×4×4 k-mesh, with a search for the band edges over many further k-points): 24 s on 16 vCPUs (AMD EPYC)."]}}